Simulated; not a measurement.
{"reaction": "SeCl(OMe) → SeCl + OMe", "what": "Loss of OMe from chloro(methoxo)selenium as a radical, in the gas", "ligands": {"OMe": "methoxo"}, "about": "Each species is calculated as one uncharged molecule in vacuum, in its lowest form found, whatever its form in a real solid, liquid or vapour. Molecules are chosen to fill series, and some have never been made.", "series": ["Loss of OMe from MCl(OMe) as a radical, in the gas", "Loss of X from SeClX as a radical, in the gas", "Loss of OMe from Se(OMe)Z as a radical, in the gas"], "method": {"program": "The DFT code, in Gaussian basis sets, with all electrons and scalar relativity (X2C).", "structures": "Shapes, conformers and spins were searched with the learned potential OrbMol-v2. The lowest few of each spin were then relaxed in PBE0-D3(BJ), which also gave the harmonic vibrations. That used x2c-TZVPPall on C and H, and the energies' basis on other atoms.", "energies": "Single points on those structures, each with a search for lower electronic states, in x2c-TZVPPall (quadruple zeta from K on) with added diffuse functions, and with no counterpoise correction. Open shells are unrestricted, and so is a singlet where that lowers it. Each species has the spin that is lowest in ωB97M-V, which is the main method. ωB97M(2) is a double hybrid.", "CCSD(T)": "On restricted Hartree–Fock orbitals, in x2c-TZVPPall, plus MP2's change on going to x2c-QZVPPall with added diffuse functions. Hf to Hg instead have cc-pwCVTZ-PP and cc-pwCVQZ-PP, with core potentials. The valence is correlated, with any shells just under it, and the rest is frozen. It isn't extrapolated to a complete basis.", "thermal_terms": "An ideal gas at 1 bar, of rigid rotors with PBE0-D3(BJ)'s unscaled harmonic vibrations. The entropy of modes under about 100 cm⁻¹ is damped by Grimme's formula. Only one conformer counts, so entropies and free energies of floppy molecules are rough. All the methods share these terms, and the spin–orbit shift.", "charges_and_bond_orders": "Intrinsic charges and spin populations come from the DFT code's own form of intrinsic atomic orbitals, and bond orders are Wiberg–Mayer indices in similar orbitals.", "spin_orbit_coupling": "Only degenerate radicals' first-order lowering is counted, from their PBE0 orbitals, or for a free atom from the DFT code's built-in PBE atom."}, "check_against_measurements": "This reaction counts as unchecked, as the check had too few cases like it. On 36 measured main-group bond enthalpies (nearly all to H, halogens or alkyls, and none of them to Ga or In), ωB97M-V is off by a mean of 10 kJ/mol (3.1%), and passes the marks that were set beforehand.", "check_of_the_search": "Of 139 random reactions that were searched again, with 2.5 times the effort and other random starts, 0 of 263 species and 2 of 32 saddles came out over 4 kJ/mol lower. The largest fall in a barrier was 41 kJ/mol (13%). The reaction enthalpies moved by a mean of 0.1 kJ/mol (0.04%). That leaves out 1 whose repeat hadn't ended.", "products_less_reactants": {"enthalpy_at_298_K_kJ_per_mol": {"ωB97M-V": 221.7, "PBE0-D3(BJ)": 215.5, "r²SCAN-D4": 213.5, "ωB97M(2)": 235.6, "CCSD(T)": 231.3}, "agreement": "The 5 values agree on its sign. They span 22 kJ/mol, or 10% of ωB97M-V's.", "its_parts_kJ_per_mol": {"ωB97M-V electronic energy": 245.4, "spin–orbit shift": -11.3, "PBE0-D3(BJ) zero-point energy": -15.5, "heating to 298 K": 3.1}, "PBE0-D3(BJ)_entropy_at_298_K_J_per_mol_K": 146, "ωB97M-V_Gibbs_energy_at_1_bar_kJ_per_mol": {"298 K": 178, "500 K": 148, "700 K": 118}, "D3(BJ)_dispersion's_part_of_PBE0's_value_kJ_per_mol": 7.0}, "the_broken_bond_in_PBE0-D3(BJ)": {"ligand": "OMe", "distances_Å": {"Se–O": 1.763}, "bond_order": 0.93, "relaxed_force_constant_N_per_m": 376, "ligand's_intrinsic_charge_e": -0.29, "ligand's_Bader_charge_e": -0.45, "electronic_energy_to_part_the_unrelaxed_fragments_kJ_per_mol": 248, "their_relaxation_afterwards_kJ_per_mol": {"the rest": -2, "the ligand": -7}}, "ceilings_on_the_rate": {"method": "A rough ceiling, as no path was searched: the equilibrium constant, times the rate at which the two products would rejoin if every collision of hard spheres 5 Å across did so, and at most kT/h. A barrier to rejoining, a change of spin or the need to line up makes the real rate lower, perhaps by powers of ten. It's the forward rate alone, in the high-pressure limit, so a small molecule at a reactor's pressure can be far slower, and a surface far faster. The rates aren't checked against measurements, and an error of 10 kJ/mol changes one 8-fold at 300 °C. The methods share their entropies, whose error can be tenfold too, and isn't in the spread.", "200 °C": {"log10_of_the_rate_per_s": {"ωB97M-V": -6.9, "PBE0-D3(BJ)": -6.2, "r²SCAN-D4": -6.0, "ωB97M(2)": -8.4, "CCSD(T)": -8.0}, "spread_across_methods_in_powers_of_ten": 2.4, "in_ωB97M-V": {"set_by": "the products' parting", "ΔH_kJ_per_mol": 221, "log10_of_the_prefactor_of_exp(−ΔH/RT)_per_s": 17.5}}, "300 °C": {"log10_of_the_rate_per_s": {"ωB97M-V": -2.7, "PBE0-D3(BJ)": -2.1, "r²SCAN-D4": -1.9, "ωB97M(2)": -3.9, "CCSD(T)": -3.5}, "spread_across_methods_in_powers_of_ten": 2.0, "in_ωB97M-V": {"set_by": "the products' parting", "ΔH_kJ_per_mol": 221, "log10_of_the_prefactor_of_exp(−ΔH/RT)_per_s": 17.5}}, "400 °C": {"log10_of_the_rate_per_s": {"ωB97M-V": 0.3, "PBE0-D3(BJ)": 0.8, "r²SCAN-D4": 1.0, "ωB97M(2)": -0.8, "CCSD(T)": -0.4}, "spread_across_methods_in_powers_of_ten": 1.7, "in_ωB97M-V": {"set_by": "the products' parting", "ΔH_kJ_per_mol": 220, "log10_of_the_prefactor_of_exp(−ΔH/RT)_per_s": 17.4}}}, "species": [{"species": "SeCl(OMe)", "name": "chloro(methoxo)selenium", "formula": "CH3ClOSe", "spin": "singlet", "starts_relaxed": {"by the learned potential": 32, "by DFT, until clearly higher": 3}, "in_PBE0-D3(BJ)": {"bonds_to_the_centre": [{"ligand": "Cl", "count": 1, "distances_Å": {"Se–Cl": 2.168}, "bond_order": 0.91, "relaxed_force_constant_N_per_m": 234, "ligand's_intrinsic_charge_e": -0.24}, {"ligand": "OMe", "count": 1, "distances_Å": {"Se–O": 1.763}, "bond_order": 0.93, "relaxed_force_constant_N_per_m": 376, "ligand's_intrinsic_charge_e": -0.29}], "angles_degrees": {"Cl–Se–O": [101]}, "centre's_charge_e": {"intrinsic": 0.53, "Bader": 0.82}, "dipole_moment_D": 1.85, "highest_filled_level_eV": -6.7, "orbital_gap_eV": 4.71, "zero_point_energy_kJ_per_mol": 113.7, "entropy_at_298_K_J_per_mol_K": 333, "strongest_harmonic_infrared_bands_[cm⁻¹,km/mol]": [[406, 43], [651, 48], [1055, 112], [3038, 38], [3118, 18]], "atoms_Å": "Se 0.000 0.000 0.000; Cl -0.254 -1.070 1.869; C -0.832 2.358 1.037; O -1.193 1.286 0.173; H -0.791 2.019 2.074; H 0.131 2.789 0.753; H -1.618 3.107 0.933"}}, {"species": "SeCl", "name": "selenium monochloride", "formula": "ClSe", "spin": "doublet", "⟨S²⟩_in_ωB97M-V": 0.753, "starts_relaxed": {"by the learned potential": 8, "by DFT, until clearly higher": 1}, "in_PBE0-D3(BJ)": {"bonds_to_the_centre": [{"ligand": "Cl", "count": 1, "distances_Å": {"Se–Cl": 2.117}, "bond_order": 1.16, "relaxed_force_constant_N_per_m": 298, "ligand's_intrinsic_charge_e": -0.13}], "centre's_charge_e": {"intrinsic": 0.13, "Bader": 0.3}, "centre's_intrinsic_spin_population": 0.89, "dipole_moment_D": 0.67, "highest_filled_level_eV": -6.81, "orbital_gap_eV": 2.36, "zero_point_energy_kJ_per_mol": 2.7, "entropy_at_298_K_J_per_mol_K": 245, "strongest_harmonic_infrared_bands_[cm⁻¹,km/mol]": [[455, 21]], "atoms_Å": "Se 0.000 0.000 0.000; Cl -0.009 -1.930 0.871"}}, {"species": "OMe", "name": "methoxyl radical", "formula": "CH3O", "smiles": "C[O]", "spin": "doublet", "⟨S²⟩_in_ωB97M-V": 0.754}], "run_times": ["search over shapes, conformers and spins, with the learned potential OrbMol-v2, 3 runs (2 to 7 atoms): 10 to 49 s each on 4 vCPUs (AMD EPYC, Intel Xeon).", "PBE0-D3(BJ) relaxations and vibrations, in the DFT code, 3 runs (2 to 7 atoms): 26 to 141 s each on 4 vCPUs (AMD EPYC).", "single points in four functionals, with PBE0's charges and bond orders, in the DFT code, 3 runs (2 to 7 atoms): 17 to 86 s each on 4 vCPUs (AMD EPYC).", "CCSD(T) in a triple-zeta basis, and MP2 in a quadruple-zeta one, in the DFT code (7 atoms): 28 s on 8 vCPUs (AMD EPYC).", "CCSD(T) in a triple-zeta basis, and MP2 in a quadruple-zeta one, in the DFT code, 2 runs (2 to 5 atoms): 16 s each on 4 vCPUs (AMD EPYC).", "PBE0-D3(BJ) single points of the two unrelaxed fragments, in the DFT code (2 atoms): 11 s on 4 vCPUs (AMD EPYC)."]}